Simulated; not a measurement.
{"formula": "AgPd2F6", "space_group": "C2/m", "property": "Bader charges", "method": {"name": "r²SCAN, with Bader's analysis of the density", "program": "our DFT code", "known_error": "In our tests on over 100 crystals, our DFT code's and VASP's mean charges of an element differed by 0.01 e in the median, and by about 0.3 e at most, in perchlorates, where our DFT code's match a calculation with all the electrons."}, "notes": ["A Bader charge is not an oxidation state: in a salt it's usually smaller, and in an alloy it also counts how the atoms share the space.", "Our own script averages the atoms' charges, and gives any maximum of the density on a bond between two like atoms of a non-metal or metalloid to those atoms.", "The remaining notes are on the crystal's structure and ground state.", "r²SCAN can choose the wrong magnetic order, or give one to a crystal that really has none."], "caution": "The crystal's structure or ground state is in some doubt; see the notes after the results.", "values": {"mean_charges_e": {"Ag": 1.2, "Pd": 1.2, "F": -0.6}, "mean_basin_volumes_Å3": {"Ag": 17.1, "Pd": 18.8, "F": 14.0}}, "structure": {"cell": {"a": 6.607, "b": 10.882, "c": 4.787, "beta": 118.41}, "sites": [["Ag", "2a", 0, 0, 0], ["Pd", "4f", 0.25, 0.25, 0.5], ["F", "4h", 0, 0.1476, 0.5], ["F", "8j", 0.2367, 0.3644, 0.8054]], "relaxed_in": "r²SCAN", "starting_structure": "a calculated one from the Alexandria database"}, "ground_state": {"method": "r²SCAN", "program": "our DFT code", "energy_above_hull_meV_per_atom": 104, "magnetic_order": "ferromagnetic", "kind_of_order_is_decided_in_this_method": false}, "notes_on_the_results": {"notes": ["The basins leave out 8% of the cell, where the density is under 0.001 electrons per bohr³.", "The remaining notes are on the crystal's structure and ground state.", "Another structure of this formula, one from Alexandria in space group P4_2/mnm, lies 62 meV per atom below the crystal.", "The magnetic order is undecided, since the lowest states are too close to rank with confidence.", "The gap depends on the order: in r²SCAN and on the same k-points, another state, with opposed spins and no net moment, has a gap that is 0.13 eV wider.", "Without a U, the gap in r²SCAN of a compound with moments on an open d shell can be several times too narrow."]}, "run_times": {"this_property": ["Our DFT code, r²SCAN single point with Bader charges (9 atoms, 288 k-points, spin-polarised): 21 s on 16 vCPUs (AMD EPYC)."]}}